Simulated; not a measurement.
{"formula": "Ba2CaAsO6", "space_group": "Fm-3m", "property": "plasma frequency and Fermi velocity", "method": {"name": "r²SCAN", "program": "The DFT code and BoltzTraP2 26.3.1", "known_error": "In our tests on 28 metals, its plasma frequencies missed the measured ones by 13% in the median and were mostly too high, most of all in the magnets Fe and FeSn, at 1.7 and 2.6 times the measured."}, "notes": ["BoltzTraP2 interpolated the bands from 328 irreducible k-points. The sums over the Fermi surface are at 300 K, without spin–orbit coupling. The plasma frequency is Drude's, unscreened. All electrons are taken to have one mean free path λ, which isn't calculated. Correlations that make electrons heavier are left out.", "These are the figures of the magnetic order that is given, and can change much with that order.", "The remaining notes are on the crystal's structure and ground state.", "r²SCAN can give a metal moments that are too large, or that the real one lacks, and can choose the wrong order."], "caution": "The crystal's structure or ground state is in some doubt; see the notes after the results.", "structure": {"cell": {"a": 8.249}, "sites": [["Ba", "8c", 0.25, 0.25, 0.25], ["Ca", "4a", 0, 0, 0], ["As", "4b", 0.5, 0.5, 0.5], ["O", "24e", 0.277, 0, 0]], "relaxed_in": "r²SCAN", "starting_structure": "a calculated one from the Alexandria database"}, "values": {"plasma_frequency_eV": 1.6, "rms_fermi_velocity_1e5_m_per_s": 1.58, "resistivity_times_mean_free_path_1e-16_ohm_m2": 32.7, "spin_polarisation_of_current_percent": -100}, "ground_state": {"method": "r²SCAN", "program": "dft", "energy_above_hull_meV_per_atom": 111, "magnetic_order": "ferromagnetic"}, "notes_on_the_results": {"notes": ["The mean plasma frequency is 0.01 eV for the majority spin and 1.60 eV for the minority spin, which add in squares. In these sums the two spins have 0.00 and 0.55 states per eV and atom. With one relaxation time, the current's spin polarisation is 100%, in favour of the minority spin.", "The remaining notes are on the crystal's structure and ground state.", "The crystal's carriers and moments are those of holes in its anions' p bands. A functional without exact exchange spreads such holes too far, and so can a hybrid on the same symmetric structure. A real crystal would probably trap them, on single anions or in bonds between two, and not be a magnetic metal."]}, "run_times": {"this_property": ["r²SCAN single point with band energies (10 atoms, 9×9×9 k-mesh, bands at 29 k-points, spin-polarised): 27 s on 4 vCPUs (Intel Xeon).", "r²SCAN single point with band energies, 6 runs (10 atoms, 9×9×9 k-mesh, spin-polarised): from 7 s (bands at 328 k-points) to 28 s (bands at 320 k-points) on 16 vCPUs, summing to 98 s.", "BoltzTraP2, band interpolation and Boltzmann transport, 4 runs (10 atoms, 9 bands): from 5 s (29 irreducible k-points) to 7 s (328 irreducible k-points) on 4 vCPUs (Intel Xeon), summing to 22 s.", "Together these used 29 vCPU-minutes."]}}